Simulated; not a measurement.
{"formula": "CaMg6ZnO8", "space_group": "P4/mmm", "property": "relaxed structure and formation energy", "method": {"name": "r²SCAN", "program": "dft", "known_error": "On oxides and halides in our tests, it missed measured formation enthalpies by 0.07 eV per atom and volumes by 1% on average. Its competing phases and elements may have used any of our builds. Put on one zero, their energies agreed within 0.13 meV per atom in nine of ten, but about one magnetic run in fifty ended in another state."}, "notes": ["A learned potential took the relaxation's first steps, and DFT finished it. No distortion of lower symmetry was looked for, except any that an order of spins or orbitals brings, so the crystal may be unstable against one.", "The hull is built from a list of measured and predicted phases of these elements, in the same method. Most of those were relaxed by a learned potential and then loosely by DFT, which in a few left the potential's cell as it was.", "A label such as Mg1 counts that element's sites, in the structure's order.", "The formation energy is relative to fcc Ca, hcp Mg, hcp Zn and O₂ molecules.", "The relaxed crystal is itself among the listed phases, one from the Materials Project.", "The gap in r²SCAN is typically 20 to 30% too narrow, by our tests."], "caution": "Some of these results are doubtful; see the notes after them.", "values": {"formation_energy_eV_per_atom": -2.753, "energy_above_hull_meV_per_atom": 84, "cohesive_energy_eV_per_atom": 5.04, "band_gap_eV": 3.49, "density_g_per_cm3": 3.93, "volume_Å3_per_atom": 10.0, "magnetic_order": "none", "dimensions_of_bonding": 3, "is_polar": false, "nearest_neighbours_Å": {"Mg–O": 2.01, "Ca–O": 2.16, "Zn–O": 2.16}, "neighbours": {"Ca": "6 O (4 at 2.16 and 2 at 2.27 Å) [CaO₆ octahedron]", "Mg1": "6 O (2 at 2.01 and 4 at 2.16 Å) [MgO₆ octahedron]", "Mg2 and Mg3": "6 O at 2.09 to 2.19 Å [MgO₆ octahedron]", "Zn": "6 O (4 at 2.16 and 2 at 2.17 Å) [ZnO₆ octahedron]", "O1": "6 Mg (2 at 2.09 and 4 at 2.16 Å)", "O2": "2 Ca at 2.16 Å, 2 Zn at 2.16 Å and 2 Mg at 2.19 Å", "O3": "5 Mg (1 at 2.01 and 4 at 2.16 Å) and 1 Ca at 2.27 Å", "O4": "5 Mg (1 at 2.11 and 4 at 2.16 Å) and 1 Zn at 2.17 Å"}, "shortest_distances_of_other_pairs_Å": {"Mg–Mg": 3.01, "Ca–Zn": 3.06, "Ca–Mg": 3.08, "Mg–Zn": 3.08}, "lowest_mixture_of_other_formulas": [{"formula": "MgO", "space_group": "Fm-3m", "share_of_atoms": 0.75, "formation_energy_eV_per_atom": -2.973, "structure_is_from": "the Materials Project"}, {"formula": "CaO", "space_group": "Fm-3m", "share_of_atoms": 0.125, "formation_energy_eV_per_atom": -3.219, "structure_is_from": "the Materials Project"}, {"formula": "ZnO", "space_group": "P6_3mc", "share_of_atoms": 0.125, "formation_energy_eV_per_atom": -1.636, "structure_is_from": "the Materials Project"}], "energy_above_that_mixture_meV_per_atom": 84}, "structure": {"cell": {"a": 4.323, "c": 8.563}, "sites": [["Ca", "1a", 0, 0, 0], ["Mg", "1b", 0, 0, 0.5], ["Mg", "1d", 0.5, 0.5, 0.5], ["Mg", "4i", 0, 0.5, 0.2562], ["Zn", "1c", 0.5, 0.5, 0], ["O", "2e", 0, 0.5, 0.5], ["O", "2f", 0, 0.5, 0], ["O", "2g", 0, 0, 0.2647], ["O", "2h", 0.5, 0.5, 0.2532]], "relaxed_in": "r²SCAN", "before_relaxation": {"source": "a calculated one from the Alexandria database", "space_group": "P4/mmm", "cell": {"a": 4.376, "c": 8.669}, "sites": [["Ca", "1a", 0, 0, 0], ["Mg", "1b", 0, 0, 0.5], ["Mg", "1d", 0.5, 0.5, 0.5], ["Mg", "4i", 0, 0.5, 0.2564], ["Zn", "1c", 0.5, 0.5, 0], ["O", "2e", 0, 0.5, 0.5], ["O", "2f", 0, 0.5, 0], ["O", "2g", 0, 0, 0.2645], ["O", "2h", 0.5, 0.5, 0.254]]}}, "notes_on_the_results": {"notes": ["Through its 6 O, Ca shares edges with 8 Mg and 4 Zn, and corners with 4 Ca (Ca–O–Ca 180°) and 2 Mg. Through its 6 O, Mg1 shares edges with 12 Mg, and corners with 2 Ca and 4 Mg (Mg–O–Mg 180°). Through its 6 O, Mg2 shares edges with 12 Mg, and corners with 4 Mg (Mg–O–Mg 180°) and 2 Zn. Through its 6 O, Mg3 shares edges with 2 Ca, 8 Mg and 2 Zn, and corners with 6 Mg (Mg–O–Mg 176 to 180°). Through its 6 O, Zn shares edges with 4 Ca and 8 Mg, and corners with 2 Mg and 4 Zn (Zn–O–Zn 180°).", "Learned potentials relaxed some other structures of this formula and put them higher, and DFT didn't calculate them, so one may still be lower.", "No moments survive from a start with parallel spins.", "Whether the band gap is direct is left open, since the calculated cell is nearly 8 copies of a smaller one, whose bands it folds together."]}, "run_times": {"relaxation_and_ground_state": ["The learned potential PET-MAD, first guess at the structure, which DFT may not use (16 atoms): 15 s on 4 vCPUs (AMD EPYC).", "r²SCAN single point, 2 runs (16 atoms): 9 s (216 k-points) and 11 s (64 k-points, spin-polarised) on 4 vCPUs (AMD EPYC).", "r²SCAN relaxation (16 atoms, 64 k-points, 5 steps): 12 s on 4 vCPUs (AMD EPYC).", "r²SCAN single point with band energies, 2 runs (16 atoms, 64 k-points): 7 s (bands at 6 k-points) and 11 s (bands at 63 k-points) on 4 vCPUs (AMD EPYC).", "Together these used 4.3 vCPU-minutes."]}}